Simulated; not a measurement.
{"formula": "CaLa12Y3", "space_group": "P4/mmm", "property": "Bader charges", "method": {"name": "r²SCAN, with Bader's analysis of the density", "program": "our DFT code", "known_error": "In our tests on over 100 crystals, our DFT code's and VASP's mean charges of an element differed by 0.01 e in the median, and by about 0.3 e at most, in perchlorates, where our DFT code's match a calculation with all the electrons."}, "notes": ["Sites are numbered by element in the order of the structure's list, and are given only where an element's atoms differ by 0.05 e or more.", "A Bader charge is not an oxidation state: in a salt it's usually smaller, and in an alloy it also counts how the atoms share the space.", "Our own script averages the atoms' charges, and gives any maximum of the density on a bond between two like atoms of a non-metal or metalloid to those atoms.", "The remaining notes are on the crystal's structure and ground state.", "r²SCAN can give a metal moments that are too large, or that the real one lacks, and can choose the wrong order."], "caution": "Some of these results are doubtful; see the notes after them.", "values": {"mean_charges_e": null}, "structure": {"cell": {"a": 5.335, "c": 21.544}, "sites": [["Ca", "1a", 0, 0, 0], ["La", "1c", 0.5, 0.5, 0], ["La", "1d", 0.5, 0.5, 0.5], ["La", "2h", 0.5, 0.5, 0.2532], ["La", "4i", 0, 0.5, 0.1309], ["La", "4i", 0, 0.5, 0.3764], ["Y", "1b", 0, 0, 0.5], ["Y", "2g", 0, 0, 0.2522]], "relaxed_in": "r²SCAN", "starting_structure": "a calculated one from the Alexandria database"}, "ground_state": {"method": "r²SCAN", "program": "our DFT code", "energy_above_hull_meV_per_atom": 0, "magnetic_order": "antiferromagnetic"}, "notes_on_the_results": {"notes": ["A run for this analysis departs from the ground state's: the energy differs by over 25 meV per atom and a moment differs by 0.73 μB. So one of the two isn't converged, or they are in different states. For that reason its figures, which follow, don't count as the crystal's values.", "Bader charges, in e, as each element's mean: Ca +1.01, La −0.11 and Y +0.09.", "Where an element's atoms differ, their charges by site are: La1 −0.35, La2 +0.01, La3 −0.02, La4 −0.21, La5 −0.02, Y1 +0.05 and Y2 +0.11.", "The atoms' regions have mean volumes, in Å³, of: Ca 20.1, La 40.7 and Y 34.8."]}, "run_times": {"this_property": ["Our DFT code, r²SCAN single point with Bader charges, 2 runs (32 atoms, 243 k-points, spin-polarised): 6.7 to 9.6 min each on 16 vCPUs (AMD EPYC)."]}}